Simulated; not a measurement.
{"step": "SiFI3* → SiFI2* + I*", "face": "ZrSi₂(021)", "about": "Part of a network of reactions for the thermal atomic layer deposition of ZrSi2 on itself. The slab was cut from the crystal at rev-vdW-DF2's lattice (a = 3.698, b = 14.789, c = 3.674 Å), and is 8.9 Å thick, with its lowest 56% of atoms held and Si outermost. In rev-vdW-DF2 it had the lowest surface energy, by only 2.8%, of 36 endings of 9 low-index faces that aren't polar, each in its smallest cell, at chemical potentials midway between those of the film's equilibria with its two neighbouring solids. In rev-vdW-DF2's tests of this slab with Cl, CO and an adatom, a finer k-mesh than the energies' moved an energy of adsorption by up to 0.02 eV (1.3%), a wider cell (where the site was the same) by 0.03 eV (2.3%), and more held layers by 0.10 eV (7.1%), where the percentages are of those energies' mean size. By rev-vdW-DF2's static energies this ending would take up more Si even at the film's Si-poor limit, so a lone fragment here binds to a face that would probably be partly covered.", "method": "Plane-wave PAW DFT in our DFT code. rev-vdW-DF2 made the structures and vibrations, from starts that learned potentials proposed, and r²SCAN+rVV10, optB88-vdW and RPBE are single points on those structures. optB88-vdW is close kin to rev-vdW-DF2, so their agreement shows little, and RPBE has no dispersion, so it binds large fragments too weakly. A star marks what is adsorbed. Each fragment is alone in its cell on a clean face, where a film that grows is crowded and rough. Energies are electronic, with no zero-point energy unless they say so. The slab is Zr18Si36, with its lowest 30 atoms held, in a cell of 0.92 nm² by 27.5 Å, with a dipole correction. Its k-mesh is 2×2 shifted for structures and 3×3 for energies, which are extrapolated from a Gaussian smearing of 0.2 eV. Each energy had a search for lower electronic states. rev-vdW-DF2's also tested for a magnet, and the other methods have spin only where it found one. Wavenumbers are with the slab held still, so by the reduced mass the stretch of a bond to one of its atoms is too low, by up to about half where that atom is much the lighter. Reactants and products are each at their lowest found, and apart, from runs that aren't among those timed here. For a metal complex that any cycle doses, a whole silane, H2, O2, O3 and N2O, that is only among the forms in which it lands from the gas. Free molecules and solids were relaxed in rev-vdW-DF2 too, in cells and meshes of their own, and each method has one cutoff for them and the slab. Atoms count as bonded within 1.22 times the sum of their covalent radii plus 0.1 Å, and hollows of different stacking aren't told apart.", "search": "The learned potential PET-MAD began 18 scans and 40 guesses with the bonds half made, and refined the lowest, which it also tried at 24 other places. Another learned potential climbed from 32 copies of the lowest tops. DFT tried 1 of the lowest paths, and a lower one may exist. Moves between sites and conformers are taken to be faster than the step. One calculator jumped between all these structures, which is the likely cause of any warning on its trajectory's energy.", "known_errors": ["Against 15 barriers of small molecules on Ru, Rh, Ir and NiAl, derived from measurements (three are those of functionals that match molecular beams, one of them RPBE), the mean absolute error was 0.41 eV (46% of the mean size) in rev-vdW-DF2, 0.50 (55%) in r²SCAN+rVV10, 0.35 (39%) in optB88-vdW and 0.16 (18%) in RPBE. On average rev-vdW-DF2 put the 7 from the gas 0.56 eV (77%) too low, the 5 splittings on the surface 0.29 eV (31%) too low and the 3 recombinations 0.28 eV (22%) too high. In rev-vdW-DF2, 29 differences between them of over 0.2 eV (0.87 on average) were 58% off, and 86% had the right sign. So rev-vdW-DF2 missed our pass mark (0.2 eV and 25%, with differences under 50% off and 85% right in sign). RPBE met it. Trends between faces are barely tested. No measured case had a halogen, a precursor or a large ligand, or was on Mo or a silicide.", "A random 162 steps were searched again on PET-MAD alone, about three times as hard and from another seed. In rev-vdW-DF2 its top was over 0.1 eV lower (about 14% of a typical barrier) in 24, and that much higher in 11. Only 10 of the lower ones were converged saddles that lead to the products, and those were at most 0.5 eV lower.", "As a test of the program alone, VASP made r²SCAN+rVV10 single points on the same structures for 1099 steps of smaller fragments without spin. Its barriers differed from our DFT code's by a mean 0.004 eV (0.6% of their mean size), and by at most 0.03."], "outcome": "The top is a saddle that was converged on DFT's forces, with a negative curvature along its mode. DFT relaxations from its two sides gave the structures before and after it. Those could stop at 0.05 eV/Å, so either may be a shelf and no true minimum. The saddle's mode hardly changes the reacting Si–I distance, so it's mainly another motion, such as a turn, a slide or an approach to the slab.", "top_above_the_reactants_eV": {"rev-vdW-DF2": 0.01, "r²SCAN+rVV10": 0.02, "optB88-vdW": 0.02, "RPBE": 0.14, "range": "0.13 eV, of values near zero (0.01 eV without RPBE)"}, "top_above_the_free_molecule_eV": {"rev-vdW-DF2": -0.81, "r²SCAN+rVV10": -0.68, "optB88-vdW": -0.9, "RPBE": 0.33, "range": "1.23 eV, 181% of their mean size (0.22 eV without RPBE)", "signs": "differ, but only by RPBE's"}, "reaction_energy_eV": {"rev-vdW-DF2": -1.72, "r²SCAN+rVV10": -1.98, "optB88-vdW": -1.62, "RPBE": -1.29, "range": "0.69 eV, 42% of their mean size (0.36 eV without RPBE)", "signs": "agree"}, "rates": {"about": "By transition-state theory, at kT/h over the highest in free energy of the top and the two sides, with no tunnelling, diffusion or count of equivalent paths. Where two fragments meet, a constant is per site, and is to be multiplied by both coverages. The adsorbate's atoms vibrate harmonically on a rigid slab, with imaginary modes and those under 50 cm⁻¹ raised to that, which understates the entropy of what is loosely bound.", "°C": [200, 300, 400], "forward": {"rev-vdW-DF2_zero_point_change_to_the_top_eV": -0.01, "rev-vdW-DF2_prefactor_over_the_top_at_300_°C_per_s": "1.8e+12", "log10_rate_constant_per_s": {"rev-vdW-DF2": [12.2, 12.2, 12.2], "r²SCAN+rVV10": [12.1, 12.1, 12.2], "optB88-vdW": [12.1, 12.2, 12.2], "RPBE": [10.9, 11.1, 11.3], "range": [1.3, 1.1, 0.9], "range_without_RPBE": [0.1, 0.1, 0.0]}}, "backward": {"rev-vdW-DF2_zero_point_change_to_the_top_eV": -0.01, "rev-vdW-DF2_prefactor_over_the_top_at_300_°C_per_s": "2.7e+12", "log10_rate_constant_per_s": {"rev-vdW-DF2": [-5.9, -2.7, -0.4], "r²SCAN+rVV10": [-8.8, -5.0, -2.4], "optB88-vdW": [-4.9, -1.9, 0.3], "RPBE": [-2.7, 0.0, 1.8], "range": [6.1, 5.0, 4.2], "range_without_RPBE": [3.9, 3.1, 2.7]}}, "from_the_gas": {"about": "Of an ideal gas that is trapped at every collision, and then either leaves or takes this step, on 15 sites a nm².", "collisions_per_site_and_s_at_10_Pa": [3900.0, 3500.0, 3300.0], "log10_chance_per_collision": {"rev-vdW-DF2": [0.0, 0.0, 0.0], "r²SCAN+rVV10": [0.0, -0.1, -0.2], "optB88-vdW": [0.0, 0.0, 0.0], "RPBE": [-8.8, -8.0, -7.4], "range": [8.8, 8.0, 7.4], "range_without_RPBE": [0.0, 0.1, 0.2]}}}, "in_rev-vdW-DF2": {"apart": {"SiFI3*": "I to 1 Si and 1 Zr", "SiFI2*": "Si to 1 Si; I to 1 Zr", "I*": "I to 1 Si and 1 Zr"}, "along_the_path": {"before": {"eV_against_the_top_on_the_structures_mesh": 0.0, "parting_Si2–I4_Å": 2.63, "bonded": "I to 1 Si and 1 Zr"}, "top": {"eV_against_the_top_on_the_structures_mesh": 0.0, "parting_Si2–I4_Å": 2.69, "bonded": "I to 1 Si and 1 Zr"}, "after": {"eV_against_the_top_on_the_structures_mesh": -1.28, "parting_Si2–I4_Å": 4.38, "bonded": "Si to 1 Si; I to 1 Si and 1 Zr; I to 1 Zr"}}, "at_the_top": {"bonds_to_the_slab_Å": {"I4–Zr(s)": [3.0], "I4–Si(s)": [3.01]}, "own_bonds_Å": {"F1–Si2": 1.61, "Si2–I3": 2.48, "Si2–I4": 2.69, "Si2–I5": 2.53}, "bader_charge_e": -0.25, "bader_charges_e": {"F1": -0.85, "Si2": 1.64, "I3": -0.41, "I4": -0.27, "I5": -0.37}, "work_function_eV": {"clean": 4.95, "with_it": 5.11}, "d_band_centre_of_the_bonded_atoms_when_clean_eV": 1.31, "largest_move_of_a_slab_atom_Å": 0.15, "wavenumbers_cm-1": "12i 14 18 26 30 50 64 72 91 114 158 179 331 367 826", "structure_Å": "F1 0.00 0.00 4.86; Si2 -0.58 -0.28 3.38; I3 -2.21 -2.14 3.60; I4 1.51 -1.00 1.86; I5 -1.80 1.83 2.73; Zr(s) 0.84 -0.37 -1.00; Si(s) 3.15 -1.90 -0.50"}}, "notes": ["SiFI3* is taken as it lands from the gas, with no full bond from its Si to the slab. A form with one may be much lower, and may be the one in which it lands on another face.", "In RPBE the reactant lies above the free molecule at this structure, so that method's rates here mean little."], "run_times": ["a search for a fragment's poses with the learned potential PET-MAD (59 atoms): 765 s on 16 vCPUs (Intel Xeon).", "a search for a step's saddles with the learned potential PET-MAD (59 atoms): 844 s on 16 vCPUs (Intel Xeon).", "rev-vdW-DF2 search for a saddle and its ends in our DFT code, with the learned potential PET-MAD choosing the steps, 2 runs (59 atoms): 89 to 480 s each on 16 vCPUs (AMD EPYC, Intel Xeon).", "rev-vdW-DF2 relaxation of a slab in our DFT code (54 atoms): 18 s on 16 vCPUs (AMD EPYC).", "rev-vdW-DF2 single point on a slab in our DFT code, with a search for lower electronic states, 3 runs (54 to 59 atoms): 10 to 330 s each on 16 vCPUs (AMD EPYC, Intel Xeon).", "r²SCAN+rVV10 single point on a slab in our DFT code, with a search for lower electronic states, 2 runs (54 to 59 atoms): 83 to 227 s each on 16 vCPUs (AMD EPYC, Intel Xeon).", "optB88-vdW single point on a slab in our DFT code, with a search for lower electronic states, 2 runs (54 to 59 atoms): 35 to 75 s each on 16 vCPUs (Intel Xeon).", "RPBE single point on a slab in our DFT code, with a search for lower electronic states, 2 runs (54 to 59 atoms): 29 to 42 s each on 16 vCPUs (Intel Xeon).", "searches for saddles and their ends with a learned potential, and not DFT (59 atoms): 35 s on one shared H100.", "rev-vdW-DF2 force constants of an adsorbate by finite differences in our DFT code (59 atoms): 240 s on 16 vCPUs (Intel Xeon)."]}